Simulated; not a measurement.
{"formula": "Cd2Ge2As3P", "space_group": "C2", "property": "phonon spectrum", "method": {"name": "harmonic phonons by finite displacements in r²SCAN+rVV10", "program": "The DFT code for the forces and phonopy 4.13 for the dynamical matrices, with our own scripts for the force constants, their interpolation and the sums", "known_error": "In our tests of r²SCAN on insulators without moments, the highest optical frequency at Γ, without any longitudinal shift, was typically 1.3% from the measured one (91 crystals) and the entropy at 298 K 1.2% (62), with nine in ten within about 6 and 4%, but one soft polar mode was 30% too low. Those tests had phonopy's usual interpolation, and not this one, which hasn't been tested against measurement. It's least sure for the softest sound waves, which it can make too stiff or too soft, and so for the displacements, above all in layers, chains or molecules."}, "notes": ["The force constants are from frozen waves at 6 distinct wavevectors, on a superlattice that is at least 11 Å across. One further wave was calculated apart, and the interpolation doesn't use it.", "The LO–TO splitting is from Born charges and ε∞ found by perturbation theory with r²SCAN.", "The optical frequencies at Γ are without the shift of the longitudinal modes.", "The sums over the modes are given whether or not the crystal survives to each temperature, and leave out anharmonicity and thermal expansion.", "An instability between the calculated wavevectors could be missed, as could a weak one to a uniform strain.", "The Debye temperature is that of a Debye spectrum with the same mean frequency, and can lie far from the usual one, which rests on the sound waves.", "Wavevectors q are in the reciprocal axes of the conventional cell."], "caution": "The crystal's structure or ground state is in some doubt; see the notes after the results.", "values": {"has_imaginary_modes": false, "highest_frequency_cm-1": 369, "optical_frequencies_at_gamma_cm-1": [48, 49, 75, 75, 96, 102, 159, 163, 191, 194, 200, 201, 216, 223, 255, 259, 267, 270, 286, 339, 361], "highest_longitudinal_frequency_at_gamma_cm-1": 369, "frequencies_at_zone_boundary_cm-1": {"q = (1, 0, 0)": [41, 43, 54, 56, 61, 61, 73, 78, 122, 131, 171, 177, 194, 199, 205, 218, 240, 262, 266, 267, 273, 291, 343, 365], "q = (1/2, 1/2, 1/2)": [43, 45, 48, 51, 58, 61, 87, 91, 137, 142, 172, 178, 190, 198, 200, 223, 232, 255, 264, 267, 271, 292, 340, 362], "q = (1, 0, 1/2)": [45, 51, 55, 68, 72, 82, 91, 91, 128, 129, 161, 164, 182, 187, 212, 212, 234, 252, 262, 270, 275, 290, 342, 368], "q = (1/2, 1/2, 0)": [48, 49, 59, 64, 69, 82, 90, 96, 120, 131, 157, 162, 184, 198, 204, 220, 230, 256, 258, 268, 273, 293, 345, 363], "q = (0, 0, 1/2)": [49, 50, 56, 65, 72, 79, 92, 97, 118, 128, 156, 166, 184, 199, 209, 223, 223, 257, 261, 264, 271, 296, 341, 364]}, "dispersion_cm-1": {"(ζ, 0, 0)": {"ζ = 0": [0, 0, 0, 48, 49, 75, 75, 96, 102, 159, 163, 191, 194, 201, 204, 215, 224, 255, 260, 270, 270, 291, 339, 364], "ζ = 1/4": [21, 21, 30, 48, 49, 73, 74, 93, 99, 161, 165, 188, 192, 201, 204, 213, 229, 256, 261, 270, 270, 291, 340, 364], "ζ = 1/2*": [34, 34, 48, 48, 55, 69, 77, 85, 92, 166, 170, 174, 193, 200, 204, 214, 235, 257, 264, 269, 270, 291, 341, 365], "ζ = 3/4*": [40, 43, 50, 53, 59, 64, 77, 81, 101, 151, 170, 176, 193, 199, 204, 217, 239, 260, 266, 268, 272, 291, 342, 365], "ζ = 1": [41, 43, 54, 56, 61, 61, 73, 78, 122, 131, 171, 177, 194, 199, 205, 218, 240, 262, 266, 267, 273, 291, 343, 365]}, "(0, ζ, 0)": {"ζ = 0": [0, 0, 0, 48, 49, 75, 75, 97, 102, 159, 165, 191, 194, 200, 204, 216, 223, 255, 259, 267, 276, 286, 347, 361], "ζ = 1/4*": [32, 35, 51, 54, 58, 75, 78, 95, 101, 153, 160, 183, 187, 202, 205, 221, 221, 255, 257, 268, 275, 289, 347, 361], "ζ = 1/2*": [47, 52, 53, 61, 79, 80, 86, 96, 114, 141, 152, 165, 183, 199, 204, 221, 231, 256, 257, 268, 274, 292, 345, 363], "ζ = 3/4*": [46, 51, 56, 60, 64, 70, 78, 85, 129, 133, 161, 168, 189, 197, 204, 220, 239, 259, 262, 268, 273, 291, 344, 364], "ζ = 1": [41, 43, 54, 56, 61, 61, 73, 78, 122, 131, 171, 177, 194, 199, 205, 218, 240, 262, 266, 267, 273, 291, 343, 365]}, "(0, 0, ζ)": {"ζ = 0": [0, 0, 0, 48, 49, 75, 75, 96, 103, 161, 163, 191, 194, 200, 201, 215, 223, 255, 260, 270, 273, 295, 339, 362], "ζ = 1/8*": [18, 22, 34, 49, 51, 74, 76, 95, 102, 160, 161, 189, 194, 196, 206, 216, 224, 255, 260, 269, 273, 295, 339, 363], "ζ = 1/4*": [33, 39, 51, 55, 64, 74, 78, 94, 100, 154, 159, 180, 190, 196, 209, 218, 224, 256, 261, 266, 272, 295, 340, 363], "ζ = 3/8*": [43, 50, 52, 62, 72, 77, 91, 97, 101, 142, 157, 170, 186, 198, 209, 222, 224, 256, 261, 264, 272, 296, 341, 364], "ζ = 1/2": [49, 50, 56, 65, 72, 79, 92, 97, 118, 128, 156, 166, 184, 199, 209, 223, 223, 257, 261, 264, 271, 296, 341, 364]}}, "density_of_states": {"bin_width_cm-1": 20, "percent_of_modes": [0, 1, 15, 9, 8, 2, 2, 5, 6, 9, 7, 6, 5, 12, 4, 0, 0, 4, 4]}, "mean_frequency_cm-1": 175, "mean_frequency_by_element_cm-1": {"Cd": 101, "Ge": 189, "As": 176, "P": 292}, "debye_temperature_of_the_mean_frequency_K": 336, "widest_gap_cm-1": 43, "branch_groups": [{"branches": 17, "range_cm-1": [0, 240], "kinetic_energy_percent": {"As": 42, "Cd": 34, "Ge": 21}}, {"branches": 4, "range_cm-1": [252, 276], "kinetic_energy_percent": {"Ge": 50, "As": 46}}, {"branches": 1, "range_cm-1": [286, 296], "kinetic_energy_percent": {"P": 77}}, {"branches": 1, "range_cm-1": [339, 347], "kinetic_energy_percent": {"P": 78, "Ge": 19}}, {"branches": 1, "range_cm-1": [361, 369], "kinetic_energy_percent": {"P": 79, "Ge": 21}}], "zero_point_energy_meV_per_atom": 32.6, "vibrational_free_energy_meV_per_atom": {"50 K": 32, "100 K": 27, "200 K": 6, "298 K": -25, "600 K": -164, "1000 K": -406}, "vibrational_entropy_J_per_K_mol_atoms": {"50 K": 5.2, "100 K": 13.2, "200 K": 26.0, "298 K": 35.0, "600 K": 51.7, "1000 K": 64.3}, "isochoric_heat_capacity_J_per_K_mol_atoms": {"50 K": 8.1, "100 K": 15.2, "200 K": 21.3, "298 K": 23.2, "600 K": 24.5, "1000 K": 24.8}, "isochoric_specific_heat_at_298_K_J_per_g_K": 0.296, "mean_on_site_force_constant_N_per_m": {"Cd": 95, "Ge": 187, "As": 162, "P": 170}, "rms_displacement_along_one_axis_at_298_K_Å": {"Cd": 0.124, "Ge": 0.093, "As": 0.099, "P": 0.098}, "rms_displacement_along_one_axis_at_0_K_Å": {"Cd": 0.046, "Ge": 0.042, "As": 0.042, "P": 0.05}, "rms_displacement_by_axis_at_298_K_Å": {"Cd": {"a": 0.129, "b": 0.121, "c": 0.122}, "Ge": {"a": 0.091, "b": 0.094, "c": 0.095}, "As": {"a": 0.105, "b": 0.097, "c": 0.097}, "P": {"a": 0.093, "b": 0.096, "c": 0.097}}}, "structure": {"cell": {"a": 12.538, "b": 5.921, "c": 5.879, "beta": 117.47}, "sites": [["Cd", "4c", 0.1205, 0, 0.8608], ["Ge", "4c", 0.1236, 0.5125, 0.3781], ["As", "2a", 0, 0.2878, 0], ["As", "4c", 0.2505, 0.2608, 0.7244], ["P", "2b", 0, 0.7225, 0.5]], "relaxed_in": "r²SCAN+rVV10", "starting_structure": "a calculated one from the Open Quantum Materials Database"}, "ground_state": {"method": "r²SCAN+rVV10", "program": "dft", "energy_above_hull_meV_per_atom": 2, "magnetic_order": "none"}, "notes_on_the_results": {"notes": ["For the interpolation, each force constant, apart from the dipoles' part, which is summed by Ewald's method, is shared among its pair's periodic images, with weights that fall as the seventh power of their distance, and the shares are then adjusted to meet Born and Huang's conditions of rotational invariance and zero stress. That leaves the modes at the superlattice's own wavevectors as they were calculated.", "Calculated apart, the lowest mode is 21 cm⁻¹ at q = (1/4, 0, 0), where the interpolation gives 18.", "The zone's boundary is listed only where a wave doubles the cell. The softest mode there has 69% of its kinetic energy on Cd and 31% on As. Cd moves furthest.", "The dispersion's lines are in the reciprocal axes of the conventional cell, and run from Γ up to the wave that doubles the primitive cell. A point with * is interpolated, which is least sure for the lowest branches, and can make a real mode imaginary, or an imaginary one real. At ζ = 0 the longitudinal modes have their shift for that direction.", "The remaining notes are on the crystal's structure and ground state.", "In r²SCAN+rVV10, a gap as narrow as this crystal's is often half the real one, or less."]}, "run_times": {"this_property": ["r²SCAN+rVV10 single point, 127 runs: from 16 s (8 atoms, 288 k-points) to 6.3 min (64 atoms, 49 k-points) on 16 vCPUs (AMD EPYC), summing to 2.0 h.", "r²SCAN DFPT permittivity and Born charges with their ground state (8 atoms, 200 k-points, further k-points of its own for the field's response): 14 min on 4 vCPUs (Intel Xeon 6975P-C).", "phonopy, phonon spectrum and thermal properties from given force constants (8 atoms): 4 s on 4 vCPUs (AMD EPYC).", "phonopy, phonon spectrum and thermal properties from given force constants (8 atoms): 15 s on 1 vCPU (Intel Xeon).", "phonopy, phonon density of states from given force constants (8 atoms): 6 s on 1 vCPU (Intel Xeon).", "phonopy, phonon dispersion from given force constants (8 atoms): 1 s on 1 vCPU (Intel Xeon).", "Together these used 33 vCPU-hours."]}}